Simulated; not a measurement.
{"title": "HBr turning OH into H₂O, on bare amorphous InGaZnO₄ (after 1 HBr), with its Br going to Zn", "sort": "an anion's removal by an acid", "process": "chemical etching, by neutral molecules or atoms in a vacuum, with no ions, light or solvent", "equation": "*Zn + *OH + HBr(g) → *Zn–Br + H₂O(g)", "notation": "A star marks an atom that is bound to the rest of the solid, a dot a dangling bond, and (g) one molecule or atom in the gas. A cation is written with every halogen that touches it, shared ones included, and without its other anions, so that isn't its valence.", "surface": "bare amorphous InGaZnO₄. The surface had already been through *Zn + *O + HBr(g) → *Zn–Br + *O–H. Each earlier step gave the lowest such product that a search found, whatever its barrier.", "molecules": ["HBr, hydrogen bromide"], "series": [{"series": "A molecule parts over two of the surface's atoms (the etchant: HBr; the proton's relay: none; the earlier steps: 1 × HBr on one anion; the atoms to which its halves are drawn: a cation and OH)", "what_changes": "the surface and its site", "here": "bare amorphous InGaZnO₄; Zn and OH"}, {"series": "A molecule parts over two of the surface's atoms (the etchant: HX; the proton's relay: none; the surface: bare amorphous InGaZnO₄; the earlier steps: 1 × HX on one O; the atoms to which its halves are drawn: Zn and OH)", "what_changes": "the halogen X", "here": "Br"}], "method": {"slab": "The slab was cut from a glass that the learned potential PET-MAD-S 1.6 quenched from the melt, and that r²SCAN+rVV10 relaxed to zero stress. Its lower part is held, and carries three split water molecules. That potential placed the water, and annealed the slab, and r²SCAN+rVV10 then chose among several forms. For this record DFT relaxed all but the 49 held atoms of the slab's 95 (Ga₁₂In₁₂Zn₁₂H₇O₅₁Br), in a periodic cell of 10.83 by 10.76 Å at 88° (1.16 nm²) that is 25 Å high.", "dft": "Plane-wave PAW DFT, with a cutoff of 540 eV (around which the plane waves fade out), the Γ point alone, Gaussian smearing of 0.01 eV and a dipole correction. Each gas is one molecule in a box, at the same cutoff. Structures were converged on r²SCAN+rVV10's own forces, to 0.03 eV/Å unless a doubt says otherwise, by our optimiser, in which a learned potential only chooses the next point. Each energy is then a single point with a search for lower electronic states, magnetic ones included. The values in HSE06-D3(BJ), rev-vdW-DF2, RPBE and ωB97M-V are such single points on r²SCAN+rVV10's structures, and not those methods' own minima or saddles. RPBE has no dispersion term, so can put a state that dispersion binds, as it does a large adsorbed molecule, far too high.", "search": "Paths were searched with the potential PET-MAD (PET-MAD-S 1.6, learned from r²SCAN without spin), with D3(BJ) added. From 1 choice of reacting atoms it relaxed 240 poses with the bonds half made, tried to climb from 0 of them to saddles, and drove the bonds from 78 other starts, and found 0 paths. A path, or another reaction altogether, may exist. Beside those counts, a second search from 20 new starts, with another learned potential, offered DFT no further path. The lowest product was also sought by a second search, from new starts. DFT also relaxed another form of the surface before the step, which another step's search on this surface had reached.", "zero_point_terms": "They are harmonic, from the vibrations of 16 atoms at and around the reacting bonds, with all the others held."}, "known_errors": ["This sort of step hasn't been checked against measurements. Where 17 saddles from the same search were set against experiments, mostly for small molecules on silicon and metals, r²SCAN+rVV10's energy from the gas was off by 0.38 eV on average (70% of their mean size), and too low in 16.", "In a random 44 steps with a whole barrier, a harder search from another seed moved that by a mean 0.04 eV (3%), and lowered no highest saddle by over 0.05 eV, but in two it found only a barrier 0.3 or 0.5 eV (5 or 48%) higher. Of eight with a partial or stray path, it lowered one by 1.05 eV (75% of those barriers' mean). Of 11 with no barrier, it gave a saddle in one. ", "Energies are electronic ones, extrapolated to no smearing, with no zero-point, thermal or entropy terms and no spin–orbit coupling. They hold for this slab and coverage, and the slab's size wasn't varied for this case.", "A surface that earlier steps prepared may not be in its lowest form. "], "doubts": ["This is one patch of 1.2 nm² of one glass, whose sites differ from each other and from other patches'."], "reacting_bonds": {"mechanism_searched": "The molecule's Br goes to Zn. Its H goes to OH, which leaves as H₂O.", "where_the_product's_search_began": "over two bonded atoms", "bonds_to_form": ["Zn62–Br96", "O74–H97"], "bonds_to_break": ["Br96–H97"], "bonds_free_to_break_or_stay": ["O74–Zn62", "O74–In64", "O74–Ga70"]}, "outcome": "No path for this step was found, so the barrier is unknown. The search ended thus: “The search with the potential found no path.” The product is the lowest that a separate search with the potential found, relaxed by DFT.", "values": [{"quantity": "barrier", "definition": "No path was found.", "eV": null}, {"quantity": "reaction energy"}, {"quantity": "reaction energy, from a lower form of the surface"}], "states": {"about": "All of these are r²SCAN+rVV10's, unless a key names another method. An atom's number is its place in the cell, and a bonded neighbour is any atom within about 1.3 times the sum of the covalent radii, which at a saddle can be a mere contact. Stiff vibrations are the harmonic ones above 1300 cm⁻¹, of the atoms around the reacting bonds alone. A slab's gap and edges are those of the whole thin slab at its k-points, surface states and underside included, so they aren't the material's own. Where a molecule has no bound empty level, its LUMO is a state of its box. The dipole is the whole cell's, and is positive where its positive end is on top.", "in_order": [{"state": "the surface before the step", "is": "a minimum", "lengths_Å": {"O74–Zn62": 2.04, "O74–In64": 2.47, "O74–Ga70": 1.92}, "stiff_vibrations_per_cm": [2784], "bonded_neighbours_Å": {"Zn62": "O71 1.95, O80 2.02, O74 2.04, Br94 2.41", "In64": "O68 2.09, O50 2.11, O52 2.12, O56 2.13, O74 2.47", "Ga70": "O77 1.79, O79 1.82, O56 1.88, O74 1.92", "O74": "H95 1.02, Ga70 1.92, Zn62 2.04, In64 2.47"}, "bader_charges_e": {"Zn62": 1.25, "In64": 1.92, "Ga70": 1.97, "O74": -1.31}, "gap_eV": {"r²SCAN+rVV10": 1.76, "HSE06-D3(BJ)": 2.89}, "band_edges_from_the_vacuum_eV": {"r²SCAN+rVV10": {"highest_filled": -7.13, "lowest_empty": -5.37}, "HSE06-D3(BJ)": {"highest_filled": -7.99, "lowest_empty": -5.1}}, "dipole_e_Å": -1.25}, {"state": "the arriving gas", "is": "a molecule of HBr", "lengths_Å": {"Br96–H97": 1.42}, "stiff_vibrations_per_cm": [2637], "bonded_neighbours_Å": {"Br96": "H97 1.42", "H97": "Br96 1.42"}, "bader_charges_e": {"Br96": -0.13, "H97": 0.13}, "homo_lumo_gap_eV": {"r²SCAN+rVV10": 6.8, "HSE06-D3(BJ)": 7.31}}, {"state": "the surface after the step", "is": "a minimum", "lengths_Å": {"Zn62–Br96": 2.47}, "bonded_neighbours_Å": {"Zn62": "O71 1.97, O80 1.98, Br94 2.46, Br96 2.47", "In64": "O68 2.06, O50 2.08, O56 2.11, O52 2.12", "Ga70": "O77 1.79, O79 1.81, O56 1.90, Br96 2.38", "Br96": "Ga70 2.38, Zn62 2.47"}, "bader_charges_e": {"Zn62": 1.19, "In64": 1.89, "Ga70": 1.86, "Br96": -0.49}, "gap_eV": {"r²SCAN+rVV10": 1.56, "HSE06-D3(BJ)": 2.55}, "band_edges_from_the_vacuum_eV": {"r²SCAN+rVV10": {"highest_filled": -7.29, "lowest_empty": -5.73}, "HSE06-D3(BJ)": {"highest_filled": -8.05, "lowest_empty": -5.5}}, "dipole_e_Å": -1.5, "other_bonds_since_the_reactants": "Ga70–Br96 formed"}, {"state": "the leaving gas", "is": "a molecule of H₂O", "lengths_Å": {"O74–H97": 0.96}, "stiff_vibrations_per_cm": [1642, 3810, 3912], "bonded_neighbours_Å": {"O74": "H97 0.96, H95 0.96", "H97": "O74 0.96"}, "bader_charges_e": {"O74": -1.13, "H97": 0.57}, "homo_lumo_gap_eV": {"r²SCAN+rVV10": 7.22, "HSE06-D3(BJ)": 7.97}}]}, "structures": {"about": "Positions in Å of the reacting groups and the atoms that hold them, with the vacuum along +z. The minima and saddles are r²SCAN+rVV10's. The slab is periodic in its plane, so two bonded atoms may be printed a cell apart.", "the surface before the step": "O50 12.32 2.47 12.41; O52 9.92 0.29 12.51; O56 9.00 3.37 13.37; Zn62 9.10 0.07 15.87; In64 10.61 2.00 13.56; O68 12.03 1.48 15.01; Ga70 8.17 3.51 15.05; O71 7.27 -0.05 15.20; O74 9.31 2.09 15.65; O77 6.49 2.91 14.94; O79 8.80 5.07 15.77; O80 10.34 -1.11 14.81; Br94 10.25 -0.64 17.86; H95 9.97 2.51 16.30", "the surface after the step": "O50 12.34 2.47 12.41; O52 9.93 0.29 12.50; O56 8.98 3.35 13.54; Zn62 9.07 -0.10 15.97; In64 10.63 2.02 13.50; O68 11.77 1.55 15.15; Ga70 8.06 3.71 15.17; O71 7.29 -0.01 15.14; O77 6.43 3.05 14.86; O79 8.83 5.24 15.76; O80 10.34 -1.09 14.83; Br94 10.29 -0.80 17.99; Br96 8.95 2.23 16.82"}, "run_times": ["search for the lowest product with the learned potential PET-MAD and D3(BJ), 2 runs (95 to 97 atoms): 135 to 265 s each on 16 vCPUs (AMD EPYC).", "r²SCAN+rVV10 relaxation, with the learned potential PET-MAD choosing the steps, 9 runs (93 to 95 atoms): 34 to 133 s each on 16 vCPUs (AMD EPYC, Intel Xeon).", "r²SCAN+rVV10 single point, with a search for lower electronic states, 9 runs (93 to 95 atoms): 37 to 188 s each on 16 vCPUs (AMD EPYC, Intel Xeon, Intel Xeon 6975P-C).", "r²SCAN+rVV10 relaxation of a molecule in the DFT code, with the learned potential PET-MAD choosing the steps, 2 runs (2 to 3 atoms): 13 to 19 s each on 8 vCPUs (AMD EPYC).", "r²SCAN+rVV10 single point of a molecule in the DFT code, with a search for lower electronic states, 2 runs (2 to 3 atoms): 16 to 30 s each on 8 vCPUs (AMD EPYC).", "relaxations with the learned potential PET-MAD and D3(BJ), 2 runs (94 to 95 atoms): 79 to 146 s each on 8 vCPUs (Intel Xeon).", "search for the step's paths with the learned potential PET-MAD and D3(BJ), 2 runs (97 atoms): 2,201 to 6,441 s each on 16 vCPUs (AMD EPYC, Intel Xeon).", "starts for a second search with the learned potential PET-MAD and D3(BJ), 2 runs (97 atoms): 214 to 222 s each on 8 vCPUs (Intel Xeon).", "searches for saddles and their ends with a learned potential, and not DFT, 2 runs (97 atoms): 151 to 242 s each on one shared H100.", "first guesses at the step's saddles with the learned potential PET-MAD and D3(BJ) (97 atoms): 341 s on 16 vCPUs (AMD EPYC).", "relaxations with a learned potential, and not DFT (94 atoms): 25 s on one shared H100.", "checks of the proposed structures with the learned potential PET-MAD and D3(BJ) (97 atoms): 39 s on 8 vCPUs (AMD EPYC).", "rev-vdW-DF2 single point of a molecule in the DFT code, with a search for lower electronic states, 2 runs (2 to 3 atoms): 11 to 24 s each on 8 vCPUs (AMD EPYC).", "RPBE single point of a molecule in the DFT code, with a search for lower electronic states, 2 runs (2 to 3 atoms): 6 to 13 s each on 8 vCPUs (AMD EPYC).", "HSE06-D3(BJ) single point of a molecule in the DFT code, with a search for lower electronic states, 2 runs (2 to 3 atoms): 13 to 26 s each on 8 vCPUs (AMD EPYC).", "ωB97M-V single point of a molecule in the DFT code, with a search for lower electronic states, 2 runs (2 to 3 atoms): 33 to 36 s each on 8 vCPUs (AMD EPYC).", "rev-vdW-DF2 single point, with a search for lower electronic states, 3 runs (94 to 95 atoms): 33 to 49 s each on 16 vCPUs (AMD EPYC, Intel Xeon).", "RPBE single point, with a search for lower electronic states, 3 runs (94 to 95 atoms): 22 to 63 s each on 16 vCPUs (AMD EPYC, Intel Xeon).", "HSE06-D3(BJ) single point, with a search for lower electronic states, 2 runs (94 to 95 atoms): 12 to 13 s each on one H200.", "ωB97M-V single point, with a search for lower electronic states, 2 runs (94 to 95 atoms): 21 s each on one H200.", "r²SCAN+rVV10 force constants by finite differences in the DFT code, 2 runs (94 to 95 atoms): 540 to 594 s each on 16 vCPUs (AMD EPYC).", "r²SCAN+rVV10 force constants by finite differences in the DFT code, 2 runs (2 to 3 atoms): 20 to 62 s each on 8 vCPUs (AMD EPYC).", "HSE06-D3(BJ) single point, with a search for lower electronic states (95 atoms): 17 s on one H100.", "ωB97M-V single point, with a search for lower electronic states (95 atoms): 37 s on one H100."]}